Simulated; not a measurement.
{"formula": "Ca2IrPtAl4", "space_group": "Amm2", "property": "orbital make-up of the electronic states", "method": {"name": "r²SCAN, with Löwdin's projections of the states", "program": "our DFT code", "known_error": "In our tests on 61 crystals, our DFT code and VASP agreed within 0.05 eV on a centre and 1 point on a share nine times in ten, but another choice of orbitals often changes a share by 10 to 60% of itself, and typically moves a centre by 0.1 eV, or by 0.3 for an early metal's d and 0.7 for a metal's p."}, "notes": ["Our DFT code projects the states on free atoms' orbitals, made orthogonal by Löwdin's method, and our own script averages over energy, so counts and shares are approximate.", "A shell's centre is the mean energy of the middle 80% of its filled states, over all its element's atoms, and its marks are the means around their 10% and 90% points. Its count includes its share of the bonds, so a formally empty shell has one too.", "Energies are from the Fermi level, and states are counted down to −12 eV, or −17 for Al 3p. A shell may have gaps between its marks, so its centre is a mean and needn't be a level. Weight in a distant band can pull a mark far out, and the centre too.", "Densities of states are of both spins, and are converged to about 5%, except beside narrow peaks and in dips. Those at the Fermi level are averaged over about 0.1 eV, so beside a steep edge they take in its tail.", "The rest of the states lies in shells that aren't named, such as most elements' outer s, or in no orbital, as between the atoms. Most metals' empty p shells aren't projected on, so their neighbours' counts and shares take in part of that weight.", "The empty d shell of Ca is projected on for the shares, and not for the counts.", "The d shell of Ca is wide enough to take in part of the neighbours' states, so its weight at the Fermi level can be too high.", "These states are calculated without spin–orbit coupling, which would split Ir 5d and Pt 5d."], "values": {"filled_shells": {"Ir 5d": {"electrons_per_atom": 8.4, "centre_eV": -2.87, "lower_mark_eV": -4.6, "upper_mark_eV": -1.3}, "Pt 5d": {"electrons_per_atom": 9.1, "centre_eV": -4.06, "lower_mark_eV": -5.5, "upper_mark_eV": -2.6}, "Al 3p": {"electrons_per_atom": 2.4, "centre_eV": -2.98, "lower_mark_eV": -6.7, "upper_mark_eV": -0.5}}, "states_at_the_fermi_level_per_eV_per_atom": 0.44, "mean_states_per_eV_per_atom_in_ranges_from_the_fermi_level": {"−1.5 to 0 eV": 0.49, "−0.3 to 0 eV": 0.45, "0 to 0.3 eV": 0.4, "0 to 1.5 eV": 0.34}, "shares_at_the_fermi_level_percent": {"Al 3p": 49, "Ca 3d": 20, "Ir 5d": 11, "Pt 5d": 4, "the rest": 16}, "states_at_the_fermi_level_per_eV_per_atom_of_its_element": {"Ca 3d": 0.35, "Ir 5d": 0.37, "Pt 5d": 0.15, "Al 3p": 0.43}}, "structure": {"cell": {"a": 7.239, "b": 4.18, "c": 10.608}, "sites": [["Ca", "2a", 0, 0, 0], ["Ca", "2b", 0.5, 0, 0.1126], ["Ir", "2a", 0, 0, 0.2727], ["Pt", "2b", 0.5, 0, 0.8385], ["Al", "4c", 0.1884, 0, 0.7256], ["Al", "4c", 0.3055, 0, 0.3855]], "relaxed_in": "r²SCAN", "starting_structure": "a calculated one from the Open Quantum Materials Database"}, "ground_state": {"method": "r²SCAN", "program": "our DFT code", "energy_above_hull_meV_per_atom": 19, "magnetic_order": "none"}, "notes_on_the_results": {"notes": ["Within 1.5 eV of the Fermi level the density of states, per eV and atom and averaged over about 0.1 eV, is highest (0.65) at −0.80 eV. It stays above half of that from −1.88 to +0.93 eV, which reaches beyond those 1.5 eV. Within 1.5 eV of the Fermi level it is lowest (0.22) at the upper end of that range."]}, "run_times": {"this_property": ["Our DFT code, r²SCAN single point with density of states, 2 runs (8 atoms, 405 k-points, 2,601-point k-mesh for the density of states): 24 to 31 s each on 16 vCPUs (AMD EPYC).", "Of these, the runs added for the analysis of the shells (methods run: r²SCAN) used 6.4 vCPU-minutes.", "Of these, the runs added for the analysis of the Fermi level (methods run: r²SCAN) used 8.3 vCPU-minutes.", "A calculation may also rest on runs that weren't added for it."]}}